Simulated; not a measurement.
{"formula": "Au5In6", "space_group": "C2/m", "property": "Mössbauer parameters", "of": {"nucleus": "197Au"}, "method": {"name": "r²SCAN", "program": "dft", "known_error": "Those of linear gold(I) were 11 to 38% too small, and those of square-planar gold(III) up to 1.9 mm/s off, most of all where the measured one is near zero."}, "notes": ["Spin–orbit coupling is left out, which can move the gradients at and beside Au and In. In our tests it moved some heavy elements' by next to nothing, and Bi's in Bi₂Se₃ by over half.", "The line was fitted to shifts from −1.47 to +2.45 mm/s, so one outside that range may be further off."], "values": {"sites": {"Au1": {"isomer_shift_mm_per_s": null, "quadrupole_splitting_mm_per_s": 1.22, "Vzz_1e21_V_per_m2": 11.3, "asymmetry": 0.38, "Vzz_axis": "at 86° to its shortest bond (to In)"}, "Au2": {"isomer_shift_mm_per_s": null, "quadrupole_splitting_mm_per_s": -1.18, "Vzz_1e21_V_per_m2": -10.4, "asymmetry": 0.66, "Vzz_axis": "along b (towards a neighbouring Au)"}, "Au3": {"isomer_shift_mm_per_s": null, "quadrupole_splitting_mm_per_s": -0.6, "Vzz_1e21_V_per_m2": -5.27, "asymmetry": 0.69, "Vzz_axis": "at 55° to its shortest bond (to In)"}}}, "structure": {"cell": {"a": 6.617, "b": 11.717, "c": 7.259, "beta": 106.44}, "sites": [["Au", "2a", 0, 0, 0], ["Au", "4g", 0, 0.3731, 0], ["Au", "4h", 0, 0.184, 0.5], ["In", "4i", 0.2118, 0, 0.7092], ["In", "8j", 0.2175, 0.1847, 0.2164]], "relaxed_in": "r²SCAN", "starting_structure": "a calculated one from the Alexandria database"}, "ground_state": {"method": "r²SCAN", "program": "dft", "energy_above_hull_meV_per_atom": 97, "magnetic_order": "none"}, "notes_on_the_results": {"notes": ["The parameters are for atoms at rest. Velocities are for the γ ray of 77.3 keV. The splitting has the sign of eQVzz, for the ground level's tabulated quadrupole moment Q of +547 mb (Stone, IAEA, INDC(NDS)-0833, 2021). A site's number counts its element's sites in the structure's order.", "At Au1 the isomer shift comes out as +5.26 mm/s.", "At Au2 the isomer shift comes out as +4.56 mm/s.", "At Au3 the isomer shift comes out as +4.95 mm/s.", "By Löwdin's projections in the DFT code, Au1's d orbitals hold 9.66 electrons, and dxy + dx²−y² − (dxz + dyz)/2 − dz² is −0.02, with z along the axis of Vzz; Au2's d orbitals hold 9.66 electrons, and dxy + dx²−y² − (dxz + dyz)/2 − dz² is +0.01, with z along the axis of Vzz; Au3's d orbitals hold 9.64 electrons, and dxy + dx²−y² − (dxz + dyz)/2 − dz² is +0.03, with z along the axis of Vzz. These counts move charge from anions to cations, so they compare only between sites with like neighbours, and to about 0.03 electron. A positive imbalance makes Vzz more positive, but uneven p orbitals, which aren't counted, often outweigh it.", "The isomer shift is against a source in Pt, from the density at the nucleus by a straight line that is fitted to the measured shifts of 12 sites. It misses those by nearly a fifth of their range, so the shift isn't given as a value."]}, "run_times": {"this_property": ["r²SCAN single point with electric field gradients (11 atoms, 800 k-points): 20 s on 16 vCPUs (Intel Xeon).", "r²SCAN single point with electric field gradients on a coarser k-mesh as a check (11 atoms, 360 k-points): 30 s on 4 vCPUs (Intel Xeon).", "r²SCAN single point (11 atoms, 360 k-points): 63 s on 16 vCPUs (Intel Xeon).", "Together these used 24 vCPU-minutes."]}}